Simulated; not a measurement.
{"series": "Capture at the levels of Ag_Ga in In₀.₅Ga₀.₅As, with In and Ga in alternate (001) planes (the real alloy is mostly random)", "what_changes": "the charge", "about": "These values are gathered from the members' own records, and the series may have further members that aren't given here. A pair of members is compared in the methods that have both. The methods disagree on it if two put it in opposite orders, each by more than any stated margin, and it's otherwise too close to tell if one is within that margin. Signs are counted likewise. A percentage is null where the mean size is within the margin. Agreement between methods doesn't show that they're right.", "quantities": [{"quantity": "the level above the valence band, in eV", "methods_and_checks": ["DFT, in supercells of 120 to 224 sites, with the screened hybrid HSE06, r²SCAN with 1/ε∞ of exact exchange (DD-r²SCAN), the middle-range hybrid HISS and plain r²SCAN. Each has its own band edges and its own curves, along the line between the two charges' minima. A small v is a vacancy. HSE06's levels passed their lab check, missing 55 measured ones, mostly in Si, Ge and GaN, by 0.13 eV on average (10% of the gap), while HISS's and r²SCAN's failed it. HSE06's differences within a host missed by 0.14 eV, nearly their own mean size, its only three in oxides were about 0.4 eV too shallow, and no gate oxide or silicon nitride was checked."], "members": [{"member": "(0/-1)", "note": "Its own record has further notes.", "HSE06": 0.13, "DD-r²SCAN": 0.17, "r²SCAN": 0.09}, {"member": "(-1/-2)", "note": "It's outside the gap in r²SCAN.", "DD-r²SCAN": 0.53, "HISS": 0.55, "r²SCAN": 0.4}]}, {"quantity": "the mean of the two charges' relaxation energies, in eV", "methods_and_checks": ["DFT, in supercells of 120 to 224 sites, with the screened hybrid HSE06, r²SCAN with 1/ε∞ of exact exchange (DD-r²SCAN), the middle-range hybrid HISS and plain r²SCAN. Each has its own band edges and its own curves, along the line between the two charges' minima. A small v is a vacancy. These missed their lab check: 20 in HSE06, mostly in GaN, were too large by 0.17 eV on average (53% of their mean), as an offset and not a factor, though changes within a host were good to 28%."], "members": [{"member": "(0/-1)", "note": "Its own record has further notes.", "HSE06": 0.05, "DD-r²SCAN": 0.05, "HISS": 0.08, "r²SCAN": 0.04}, {"member": "(-1/-2)", "HSE06": 0.09, "DD-r²SCAN": 0.09, "HISS": 0.1, "r²SCAN": 0.07}], "agreement": {"margin": 0.03, "all methods": {"on_each_member's_sign": {"disagree": 0}, "on_each_pair's_order": {"agree": 0, "disagree": 0}}, "DD-r²SCAN against HSE06": {"on_each_member's_sign": {"disagree": 0}, "on_each_pair's_order": {"disagree": 0}, "mean_difference": 0.0, "mean_absolute_difference_as_percent_of_the_mean_size": 0.0, "mean_absolute_difference_in_changes_between_members_as_percent_of_their_mean_size": 0.0}, "HISS against HSE06": {"on_each_member's_sign": {"disagree": 0}, "on_each_pair's_order": {"agree": 0, "disagree": 0}, "mean_difference": 0.02, "mean_absolute_difference_as_percent_of_the_mean_size": 28.6, "mean_absolute_difference_in_changes_between_members_as_percent_of_their_mean_size": 50.0}, "r²SCAN against HSE06": {"on_each_member's_sign": {"disagree": 0}, "on_each_pair's_order": {"agree": 0, "disagree": 0}, "mean_difference": -0.015, "mean_absolute_difference_as_percent_of_the_mean_size": 21.4, "mean_absolute_difference_in_changes_between_members_as_percent_of_their_mean_size": 25.0}}}, {"quantity": "the classical barrier to capturing an electron, in eV, where the level is in the gap and the curves give one under 2.5", "methods_and_checks": ["DFT, in supercells of 120 to 224 sites, with the screened hybrid HSE06, r²SCAN with 1/ε∞ of exact exchange (DD-r²SCAN), the middle-range hybrid HISS and plain r²SCAN. Each has its own band edges and its own curves, along the line between the two charges' minima. A small v is a vacancy. These missed their lab check: half of 16 in HSE06 were 0.12 to 2.3 eV where the measured activation energy is under 0.09, so a high one doesn't show that the real capture is slow."], "members": [{"member": "(0/-1)", "note": "Its own record has further notes."}, {"member": "(-1/-2)", "HSE06": 0.01, "DD-r²SCAN": 0.0}]}, {"quantity": "the classical barrier to capturing a hole, in eV, where the level is in the gap and the curves give one under 2.5", "methods_and_checks": ["DFT, in supercells of 120 to 224 sites, with the screened hybrid HSE06, r²SCAN with 1/ε∞ of exact exchange (DD-r²SCAN), the middle-range hybrid HISS and plain r²SCAN. Each has its own band edges and its own curves, along the line between the two charges' minima. A small v is a vacancy. These missed their lab check: half of 16 in HSE06 were 0.12 to 2.3 eV where the measured activation energy is under 0.09, so a high one doesn't show that the real capture is slow."], "members": [{"member": "(0/-1)", "note": "Its own record has further notes. HSE06's and r²SCAN's rest on an extended curve.", "HSE06": 0.03, "HISS": 0.07, "r²SCAN": 0.02}, {"member": "(-1/-2)", "note": "HSE06's, DD-r²SCAN's and HISS's rest on an extended curve."}]}]}